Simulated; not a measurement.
{"formula": "AgInZrS4", "space_group": "Imma", "property": "refractive index and optical absorption", "method": {"name": "r²SCAN by independent particles, moved to HSE06's gap, without excitons, local fields, phonons or spin–orbit coupling", "program": "dft", "known_error": "In our tests on 54 crystals with direct gaps over 1.2 eV, it missed the refractive index measured below the gap by 3% on average, while Abbe numbers were about a quarter too high, and absorption near the edge was often only half the measured."}, "notes": ["The onsets share the error of HSE06's gap. In our tests on nine compounds of Cu with an early transition metal, HSE06 was usually too wide, by 0.3 eV on average, and in two such oxides of Ag it was within 0.25.", "The remaining notes are on the crystal's structure and ground state.", "r²SCAN puts Cu's and Ag's filled d levels too high, so such a compound's gap is typically 0.6 to 1.1 eV too narrow, and can close."], "caution": "Some of these results are doubtful; see the notes after them.", "structure": {"cell": {"a": 7.541, "b": 7.606, "c": 11.089}, "sites": [["Ag", "4e", 0, 0.25, 0.621], ["In", "4a", 0, 0, 0], ["Zr", "4c", 0.25, 0.25, 0.25], ["S", "8h", 0, 0.0195, 0.2469], ["S", "8i", 0.2334, 0.25, 0.0151]], "relaxed_in": "r²SCAN", "starting_structure": "a calculated one from the Alexandria database"}, "values": {"refractive_index_at_long_wavelengths": 2.8, "electronic_permittivity": 7.86, "refractive_index_at_589_nm": 3.29, "refractive_index_at_589_nm_by_polarisation": {"along a": 3.28, "along b": 3.4, "along c": 3.2}, "birefringence_at_long_wavelengths": 0.123, "birefringence_at_589_nm": 0.209, "abbe_number": null, "onset_of_direct_absorption_at_1_per_μm_eV": 1.62, "onset_above_band_gap_eV": 0.16, "onset_of_direct_absorption_at_10_per_μm_eV": 2.33, "direct_absorption_at_589_nm_per_μm": 5.4, "efficiency_of_an_ideal_solar_cell_0.5_μm_thick_by_direct_absorption_percent": 26.8}, "ground_state": {"method": "r²SCAN", "program": "dft", "energy_above_hull_meV_per_atom": 17, "magnetic_order": "none"}, "notes_on_the_results": {"notes": ["Every transition is moved up by 0.55 eV, which makes the least direct gap 1.46 eV, as in HSE06. That is also its band gap.", "The transition across r²SCAN's least direct gap, at Γ, is weak: its Kane energy 2|p|²/m is 0.49 eV, as a mean over polarisations (1.5 along a, 0.00 along b and 0.00 along c). The first transition at that point whose mean Kane energy is 1 eV or more lies 0.46 eV higher.", "Some polarisation reaches 1 per μm at 1.49 eV, and at 1.88 eV all of them do, a spread of 0.39 eV. By axis, it is first reached at 1.49 eV along a, 1.66 eV along b and 1.88 eV along c.", "Up to 8 eV, the mean ε₂, smoothed, has peaks of 9.7 at 3.4 eV and 8.6 at 6.9 eV.", "Light of 589 nm lies above the direct gap, so the index there is the real part of a complex one, which we haven't tested and which can change fast with the wavelength. The mean index rises by 0.1843 from 656 to 486 nm, for an Abbe number of 12.4, which doesn't count, since the crystal absorbs at or near those wavelengths.", "Sunlight (AM1.5G) offers 30.5 mA/cm² above the band gap of 1.46 eV, of which a film 500 nm thick on a mirror, with no reflection at its front, absorbs 25.1. With only the radiative loss of a perfect absorber with that gap, a film's efficiency would be 26.8%."]}, "run_times": {"this_property": ["HSE06 single point with band energies (14 atoms, 48 k-points, bands at 3 k-points): 33 s on 16 vCPUs (AMD EPYC).", "r²SCAN single point with independent-particle optics, 2 runs (14 atoms, 5×5×5 k-mesh): 27 s (1 k-point for the optics, 31 empty bands) and 11 min (70 empty bands) on 4 vCPUs (AMD EPYC).", "Together these used 55 vCPU-minutes."]}}